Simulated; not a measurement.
{"formula": "Mn3Ga", "space_group": "P6_3/mmc", "property": "pair of antisites", "of": {"defect": "Ga and Mn on each other's sites", "charge": 0}, "method": {"name": "r²SCAN supercell, relaxed in a fixed cell", "program": "dft", "known_error": "It wasn't checked against measurement; in seven tests a larger cell changed it by up to 0.34 eV, and may change it by more where the two atoms aren't neighbours or leave their sites."}, "notes": ["Two nearby atoms of unlike elements, from among Ga and Mn, were exchanged in a ferrimagnetic supercell of 48 atoms that repeats every 9.3 Å, and all atoms were relaxed in the fixed cell.", "The remaining notes are on the crystal's structure and ground state.", "A real form can lie above another if it is made at high pressure or temperature. DFT can also misrank two forms, as r²SCAN puts rutile above anatase, and hcp Co above bcc.", "r²SCAN can give a metal moments that are too large, or that the real one lacks, and can choose the wrong order.", "r²SCAN's large moments on Mn made several metals' volumes over 5% too large in our tests."], "caution": "The crystal's structure or ground state is in some doubt; see the notes after the results.", "structure": {"cell": {"a": 5.526, "c": 4.393}, "sites": [["Mn", "6h", 0.8334, 0.6668, 0.25], ["Ga", "2c", "1/3", "2/3", 0.25]], "relaxed_in": "r²SCAN", "starting_structure": "a calculated one from the Materials Project"}, "values": {"energy_to_exchange_two_nearby_atoms_eV": 0.54}, "ground_state": {"method": "r²SCAN", "program": "dft", "energy_above_hull_meV_per_atom": 19, "magnetic_order": "ferrimagnetic"}, "notes_on_the_results": {"notes": ["The cheapest pair is Ga–Mn (2.69 Å), whose exchange takes 0.54 eV.", "The mean distance to the atoms that were nearest to each site goes from 2.74 to 2.73 Å with Mn on Ga's site (11 Mn and 1 Ga, which end at 2.65 to 2.84 Å) and from 2.74 to 2.74 Å with Ga on Mn's site (9 Mn and 3 Ga, which end at 2.65 to 2.82 Å).", "The exchanged atoms' moments: Mn −3.6 μB, against +3.8 on its own site. Each is counted in a sphere whose size follows the atom's shortest bond, so part of a change can come from that. It changes the crystal's net moment by −7.23 μB.", "A learned potential (PET-OMat) gave DFT its first guesses, and found no other low minimum by pushing the atoms around this pair, leaving aside any in which it goes back. Also relaxed: Ga–Mn (2.78 Å), 0.05 eV higher; Ga–Mn (2.83 Å), 0.10 eV higher; Ga–Mn (2.70 Å), 0.10 eV higher; Ga–Mn (2.76 Å), 0.14 eV higher.", "The remaining notes are on the crystal's structure and ground state.", "The crystal lies 19 meV per atom above another structure of this formula, one from the Materials Project in space group I4/mmm.", "A non-collinear magnetic order, of which none was calculated, is likely to be lower.", "In its magnetic order, a distortion strains the crystal by up to 2.4% and shifts atoms by up to 0.09 Å, which is averaged out in the structure that is given."]}, "run_times": {"this_property": ["The learned potential PET-OMat, relaxations of a supercell with an antisite pair (48 atoms, 5 defect positions): 45 s on 16 vCPUs (AMD EPYC).", "r²SCAN relaxation in a fixed cell, 9 runs (48 atoms, 3×3×3 k-mesh, spin-polarised): from 2.4 min (4 steps) to 3.7 min (6 steps) on 16 vCPUs (AMD EPYC), summing to 27 min.", "r²SCAN single point, 7 runs (48 atoms, spin-polarised): from 96 s (3×3×3 k-mesh) to 9.8 min (192 k-points) on 16 vCPUs (AMD EPYC), summing to 27 min.", "r²SCAN single point, 2 runs (8 atoms, spin-polarised): 8 s (162 k-points) and 47 s (1,152 k-points) on 4 vCPUs (AMD EPYC 9R45).", "r²SCAN single point, 3 runs (48 atoms, 192 k-points, spin-polarised): 4.6 to 6.0 min each on 32 vCPUs (AMD EPYC), summing to 16 min.", "Together these used 23 vCPU-hours.", "Its runs, timed or not, include those on the perfect crystal."]}}